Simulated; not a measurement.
{"formula": "SrAs2O6", "space_group": "P-31m", "property": "point defect", "of": {"defect": "Ni on As's site"}, "method": {"name": "r²SCAN supercell at one k-point, searched from several starting structures in PBEsol, relaxed in VASP, given its energies by single points in our DFT code, corrected for its size, and set against HSE06's band edges", "program": "VASP 6.6.1 for the supercells' structures, with our DFT code for their energies, our DFT code for the band edges and the permittivity, and pydefect 0.10.1 for the correction", "known_error": "Twenty-nine levels of Ti to Cu, nearly all in tetrahedral semiconductors, were 0.2 eV from measured ones on average, but both in gaps of over 3.5 eV were 0.8 too high, and localised holes were up to 0.8 eV too deep; formation energies were 0.5 eV off for Schottky and Frenkel pairs, nearly all in halides, and a like calculation of neutral oxygen vacancies was 0.8 eV off. All those tests but the oxygen vacancies' had VASP's energies for the supercells, and not our DFT code's. The cells weren't relaxed again in our DFT code, which would usually change the energies only slightly. A capture's relaxation and emission peak are more sensitive to that."}, "notes": ["Charges from +1 to −3 were calculated, in a supercell of 72 atoms whose images lie 9.7 Å apart. There, at one mean-value k-point, away from Γ, VASP relaxed 19 defect structures with PBEsol, and then, with r²SCAN, the best at each charge that the defect held. A relaxation stops, often at its first step in the second functional, once it is predicted to gain under 4 meV more in the first or 8 meV in the second, and that gain is counted. One that runs out of steps may have up to 50 meV left. The size correction (after Kumagai and Oba) uses a static permittivity of 6.9 to 11.0 by axis.", "Where Ni has a partly filled d or f shell, its levels are less sure, since r²SCAN misplaces such a shell.", "The remaining notes are on the crystal's structure and ground state.", "The gap in r²SCAN is typically 20 to 30% too narrow, by our tests."], "caution": "Some of these results are doubtful; see the notes after them.", "structure": {"cell": {"a": 4.871, "c": 5.461}, "sites": [["Sr", "1a", 0, 0, 0], ["As", "2d", "1/3", "2/3", 0.5], ["O", "6k", 0.3829, 0, 0.31]], "relaxed_in": "r²SCAN", "starting_structure": "a calculated one from the Materials Project"}, "values": {"host_band_gap_eV": 5.59, "stable_charges": [1, 0, -1, -2, -3], "transition_levels": [{"charges": "+1/0", "above_valence_band_eV": null, "below_conduction_band_eV": null}, {"charges": "0/-1", "above_valence_band_eV": 2.03, "below_conduction_band_eV": 3.57, "kind": "hole localised at the defect"}, {"charges": "-1/-2", "above_valence_band_eV": 4.43, "below_conduction_band_eV": 1.16}, {"charges": "-2/-3", "above_valence_band_eV": 5.22, "below_conduction_band_eV": 0.38}], "formation_energy_with_fermi_level_at_valence_band_top_eV": {"+1": null, "0": 2.44, "-1": 4.46, "-2": 8.89, "-3": 14.11}, "formation_energy_with_fermi_level_in_mid_gap_eV": 1.66, "growth_for_these_energies": {"favours_the_defect": "most", "chemical_potentials_from_elements_at_0_K_eV": {"Ni": -1.37, "As": -2.11}, "in_equilibrium_with": ["O₂ gas at 1000 K and 1 bar", "solid Ni₃(AsO₄)₂ from the Materials Project", "solid Sr₃(AsO₄)₂ from the Materials Project"]}, "unpaired_electrons": {"+1": 2, "0": 1, "-1": 0, "-2": 1, "-3": 2}, "capture_of_a_carrier": {"charge_before": 0, "captures": "electron", "zero_phonon_line_eV": 3.57, "relaxation_energy_eV": 0.86, "mean_phonon_energy_meV": 62, "huang_rhys_factor": 13.9, "classical_barrier_to_nonradiative_capture_eV": 2.13, "emission_peak_if_radiative_eV": 2.71, "emission_width_at_300_K_eV": 0.59}}, "ground_state": {"method": "r²SCAN", "program": "our DFT code", "energy_above_hull_meV_per_atom": 0, "magnetic_order": "none"}, "notes_on_the_results": {"notes": ["Aligned by the mean electrostatic potential, HSE06's valence-band top lies 0.84 eV below r²SCAN's, and its conduction-band bottom 0.38 eV above r²SCAN's, whose gap is 4.37 eV with the supercell's settings. Unless it is said below, a deep level stays put while those edges move, so its depth changes by that edge's shift.", "The formation energies and levels are from single points in our DFT code with r²SCAN, at the same k-point, on the structures that VASP relaxed: the perfect cell's and the defect's at charges of +1, 0, −1, −2 and −3, and also as the trapped hole distorts it. The elements' energies are our DFT code's too, as the chemical potentials are. The structures, the spins, the orbitals that decide which states count and the relaxation that follows a capture are VASP's. So are r²SCAN's own gap and band edges above, and the energy by which the perfect crystal traps a carrier, which therefore compares only roughly with the energies here.", "At the level (0/−1) the hole is localised on and around one Ni (one with 6 O neighbours). Its energy is taken from the orbital that it empties, in the distorted cell with that orbital filled, since r²SCAN would spread it out, and moves with the valence-band top from r²SCAN to HSE06.", "At a charge of −3, with two unpaired electrons and 83% of the atoms' spin on one Ni, it has 6 O at 2.01 Å, where As had 6 O at 1.84 Å. At a charge of −2, with one unpaired electron and 75% of the atoms' spin on one Ni, it has 6 O at 1.85 to 2.03 Å, where As had 6 O at 1.84 Å. At a charge of −1, it has 6 O at 1.86 Å, where As had 6 O at 1.84 Å. At a charge of +1, with two unpaired electrons, it has 6 O at 1.84 Å, where As had 6 O at 1.84 Å. At a charge of 0 the defect has the localised hole. 41% of its orbital is on one Ni, with 42% in all on two O nearby. The Ni's 6 bonds to O, of 1.86 Å, change by between −0.07 and +0.02 Å.", "At a charge of 0 the defect can capture an electron from the conduction-band bottom, which frees 3.57 eV. The atoms then move, by 1.7 amu^½ Å in mass-weighted distance, and give 0.86 eV to phonons, so the emission peaks at 2.71 eV. Of that relaxation, 0.44 eV is the correction for the cell's size, mostly for the ions' polarisation beyond it. The motion and its forces are only those within the cell. By the forces that set off that motion, the phonons' mean energy is 62 meV, and so the Huang–Rhys factor is 14. That makes the band 0.54 eV wide at half its height in the cold, and 0.59 eV at 300 K. The two states' parabolas cross 2.1 eV up, which is the classical barrier to capture without light. Any error in HSE06's gap passes into these energies. Stiff modes rule the phonons' mean energy, so the Huang–Rhys factor is a lower bound. This isn't the light of a transition within Ni's own d or f shells, which wasn't calculated. The electron is taken from its band's edge, though by this method it first traps itself in this crystal, by 0.39 eV, which would lower the zero-phonon line by as much. In our tests in GaN, this method's emission peaks were 0.15 to 0.9 eV too low.", "At a charge of +1 the second hole comes out 1.36 eV less deep than the first, but from plain r²SCAN, which tends to spread such carriers. So that charge may well lie lower, and its energy and levels aren't settled. By this method a hole also traps itself in the perfect crystal, by 0.89 eV, so no more than the rest of its depth binds it to the defect.", "These numbers aren't settled, and are only for information. With the Fermi level at the valence-band top, the formation energy came out at 1.77 eV at a charge of +1. Counted from the valence-band top, the runs put the level (+1/0) at 0.67 eV.", "O₂ is taken as no richer than at 1000 K and 1 bar, and all else is at 0 K. With the Fermi level less than 1.15 eV below the conduction-band bottom its energy is below zero, so it would form until it had pushed the Fermi level back.", "The size correction reaches 2.2 eV, so the energy at a charge of −3 is less sure. The level (−2/−3) lies inside r²SCAN's own conduction band, and would leave the gap if it moved with that edge to HSE06's. By this method, the last electron at a charge of −3 is bound hardly more deeply, if at all, than one that traps itself in the perfect crystal, which gains 0.39 eV with its self-interaction avoided. So it may belong or pass to the host, and that charge may not be stable. Only the nearest neighbours are listed, so longer bonds may be left out. HSE06 often makes so wide a gap too narrow, by a few tenths of an eV or, in the widest, by over 2 eV, so levels may lie further from one edge or both than is given, and one just inside the true gap may be missed. The edges' error also passes into the formation energies of charged states, and of those with a shallow or localised carrier.", "Another form of this crystal is 1 meV per atom lower, so this one may be unstable to a distortion that this supercell can't hold."]}, "run_times": {"this_property": ["Our DFT code, r²SCAN single point (9 atoms, 96 k-points): 3 s on 4 vCPUs (AMD EPYC 9R45).", "Our DFT code, HSE06 single point with band energies (9 atoms, 4×4×4 k-mesh, bands at 5 k-points): 32 s on 16 vCPUs (Intel Xeon).", "Our DFT code, r²SCAN single point with band energies (9 atoms, 6×6×6 k-mesh, bands at 4 k-points): 6 s on 4 vCPUs (Intel Xeon).", "Our DFT code, r²SCAN DFPT Γ-point phonons, permittivity and Born charges with their ground state (9 atoms, 96 k-points, further k-points of its own for the field's response): 12 s on 16 vCPUs (AMD EPYC).", "pydefect, finite-size charge corrections, 30 runs: 2 to 5 s each on 4 vCPUs, summing to 71 s.", "Our DFT code, r²SCAN single point, 7 runs (72 atoms, 1 k-point): from 16 s (charged cell) to 39 s (spin-polarised, charged cell) on 4 vCPUs (Intel Xeon), summing to 3.1 min.", "Our DFT code, r²SCAN single point with band energies (9 atoms, 6×6×6 k-mesh, bands at 18 k-points): 8 s on 4 vCPUs (Intel Xeon).", "Its runs, timed or not, include those on the perfect crystal, and any on an element, but not those behind its hull of competing phases."]}}